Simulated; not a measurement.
{"formula": "Ag2TiTe3", "space_group": "P2_1/m", "property": "electric field gradients and quadrupole couplings", "method": {"name": "r²SCAN+rVV10", "program": "dft", "known_error": "In our tests on 74 crystals, 83 quadrupole couplings of various elements lay typically 10% from the measured ones, and within 25% four times in five, though small ones can be far off."}, "notes": ["The gradients are for atoms at rest. Vzz is the tensor's principal value of largest size. A coupling is the size of eQVzz/h, for the isotope's tabulated quadrupole moment Q (Stone, IAEA, INDC(NDS)-0833, 2021). A site's number counts its element's sites in the structure's order.", "Spin–orbit coupling is left out, which can move the gradients at and beside Te. In our tests it moved some heavy elements' by next to nothing, and Bi's in Bi₂Se₃ by over half.", "The remaining notes are on the crystal's structure and ground state.", "r²SCAN+rVV10 puts Cu's and Ag's filled d levels too high, so such a compound's gap is typically 0.6 to 1.1 eV too narrow, and can close."], "caution": "Some of these results are doubtful; see the notes after them.", "values": {"sites": {"Ag1": {"Vzz_1e21_V_per_m2": -4.21, "asymmetry": 0.41}, "Ag2": {"Vzz_1e21_V_per_m2": 1.94, "asymmetry": 0.3}, "Ti": {"Vzz_1e21_V_per_m2": 2.34, "asymmetry": 0.94, "Vzz_axis": "at 56° to its shortest bond (to Te)", "isotope": "49Ti", "quadrupole_coupling_size_MHz": 14.0, "highest_NQR_line_MHz": 2.72}, "Te1": {"Vzz_1e21_V_per_m2": 15.3, "asymmetry": 0.92}, "Te2": {"Vzz_1e21_V_per_m2": 18.8, "asymmetry": 1.0}, "Te3": {"Vzz_1e21_V_per_m2": 18.2, "asymmetry": 0.15}}}, "structure": {"cell": {"a": 7.725, "b": 3.938, "c": 10.752, "beta": 98.11}, "sites": [["Ag", "2e", 0.0668, 0.25, 0.4245], ["Ag", "2e", 0.6062, 0.25, 0.0721], ["Ti", "2e", 0.2351, 0.25, 0.7145], ["Te", "2e", 0.5682, 0.25, 0.8059], ["Te", "2e", 0.6974, 0.25, 0.4634], ["Te", "2e", 0.953, 0.25, 0.169]], "relaxed_in": "r²SCAN+rVV10", "starting_structure": "a calculated one from the Alexandria database"}, "ground_state": {"method": "r²SCAN+rVV10", "program": "dft", "energy_above_hull_meV_per_atom": 67, "magnetic_order": "none"}, "notes_on_the_results": {"notes": ["Where the asymmetry is near 1, Vzz's sign and axis say little.", "The remaining notes are on the crystal's structure and ground state.", "Another structure of this formula, one built by analogy with a form of Cu₂TiTe₃, in space group C2/m, lies 25 meV per atom below the crystal."]}, "run_times": {"this_property": ["r²SCAN+rVV10 single point with electric field gradients (12 atoms, 120 k-points): 18 s on 16 vCPUs (Intel Xeon)."]}}